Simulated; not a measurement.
{"series": "Ions by the loss of Br from GaHₙBr, in the gas", "what_changes": "the number of H ligands, n", "about": "These values are gathered from the members' own records, and the series may have further members that aren't given here. A pair of members is compared in the methods that have both. The methods disagree on it if two put it in opposite orders, each by more than any stated margin, and it's otherwise too close to tell if one is within that margin. Signs are counted likewise. A percentage is null where the mean size is within the margin. Agreement between methods doesn't show that they're right.", "quantities": [{"quantity": "the threshold at 0 K of dissociative attachment, with the electron on what is lost, in eV", "methods_and_checks": ["A threshold is the least energy that an electron has to bring for the parts at rest, with no barrier or resonance calculated, and a negative one means that the step gives out energy. Single points in PySCF, in a triple-zeta basis with diffuse functions (quadruple zeta for CCSD(T)), on ωB97X-D3(BJ) structures, with a shared spin–orbit shift and, unless the value is vertical, zero-point energy. A member may never have been made. Each ion has the lowest form that any start reached. Other isomers weren't searched for, and may lie lower. Thresholds of attachment aren't checked against measurements."], "members": [{"member": "e⁻ + GaBr → Ga + Br⁻", "ωB97M-V": 0.85, "PBE0-D3(BJ)": 0.91, "r²SCAN-D4": 0.92, "B2GP-PLYP-D3(BJ)": 0.95, "CCSD(T)": 0.85}, {"member": "e⁻ + GaHBr → GaH + Br⁻", "ωB97M-V": -1.0, "PBE0-D3(BJ)": -0.78, "r²SCAN-D4": -0.67, "B2GP-PLYP-D3(BJ)": -0.84, "CCSD(T)": -0.99}, {"member": "e⁻ + GaH2Br → GaH2 + Br⁻", "ωB97M-V": 0.66, "PBE0-D3(BJ)": 0.69, "r²SCAN-D4": 0.65, "B2GP-PLYP-D3(BJ)": 0.74, "CCSD(T)": 0.7}], "agreement": {"margin": 0.05, "all methods": {"on_each_member's_sign": {"agree": 3, "disagree": 0}, "on_each_pair's_order": {"agree": 3, "disagree": 0}}, "PBE0-D3(BJ) against ωB97M-V": {"on_each_member's_sign": {"agree": 3, "disagree": 0}, "on_each_pair's_order": {"agree": 3, "disagree": 0}, "mean_difference": 0.103, "mean_absolute_difference_as_percent_of_the_mean_size": 12.4, "mean_absolute_difference_in_changes_between_members_as_percent_of_their_mean_size": 10.3}, "r²SCAN-D4 against ωB97M-V": {"on_each_member's_sign": {"agree": 3, "disagree": 0}, "on_each_pair's_order": {"agree": 3, "disagree": 0}, "mean_difference": 0.13, "mean_absolute_difference_as_percent_of_the_mean_size": 16.3, "mean_absolute_difference_in_changes_between_members_as_percent_of_their_mean_size": 18.4}, "B2GP-PLYP-D3(BJ) against ωB97M-V": {"on_each_member's_sign": {"agree": 3, "disagree": 0}, "on_each_pair's_order": {"agree": 3, "disagree": 0}, "mean_difference": 0.113, "mean_absolute_difference_as_percent_of_the_mean_size": 13.5, "mean_absolute_difference_in_changes_between_members_as_percent_of_their_mean_size": 4.3}, "CCSD(T) against ωB97M-V": {"on_each_member's_sign": {"agree": 3, "disagree": 0}, "on_each_pair's_order": {"agree": 3, "disagree": 0}, "mean_difference": 0.0167, "mean_absolute_difference_as_percent_of_the_mean_size": 2.0, "mean_absolute_difference_in_changes_between_members_as_percent_of_their_mean_size": 2.2}}}, {"quantity": "the threshold at 0 K of dissociative ionisation, in eV", "methods_and_checks": ["A threshold is the least energy that an electron has to bring for the parts at rest, with no barrier or resonance calculated, and a negative one means that the step gives out energy. Single points in PySCF, in a triple-zeta basis with diffuse functions (quadruple zeta for CCSD(T)), on ωB97X-D3(BJ) structures, with a shared spin–orbit shift and, unless the value is vertical, zero-point energy. A member may never have been made. Each ion has the lowest form that any start reached. Other isomers weren't searched for, and may lie lower. The check that follows covers only the members that are marked as within it. On 16 measured thresholds of dissociative ionisation (of halomethanes, three hydrides and three carbonyls), ωB97M-V is off by a mean of 0.25 eV (2.1%), which passes the limit of 3% that was set beforehand, as do its trends."], "members": [{"member": "e⁻ + GaBr → Ga⁺ + Br + 2 e⁻", "ωB97M-V": 9.99, "PBE0-D3(BJ)": 10.21, "r²SCAN-D4": 10.41, "B2GP-PLYP-D3(BJ)": 10.13, "CCSD(T)": 10.09}, {"member": "e⁻ + GaHBr → GaH⁺ + Br + 2 e⁻", "ωB97M-V": 10.68, "PBE0-D3(BJ)": 10.84, "r²SCAN-D4": 11.0, "B2GP-PLYP-D3(BJ)": 10.75, "CCSD(T)": 10.77}, {"member": "e⁻ + GaH2Br → GaH2⁺ + Br + 2 e⁻", "ωB97M-V": 10.85, "PBE0-D3(BJ)": 10.99, "r²SCAN-D4": 11.14, "B2GP-PLYP-D3(BJ)": 10.93, "CCSD(T)": 10.96}], "agreement": {"margin": 0.05, "all methods": {"on_each_member's_sign": {"agree": 3, "disagree": 0}, "on_each_pair's_order": {"agree": 3, "disagree": 0}}, "PBE0-D3(BJ) against ωB97M-V": {"on_each_member's_sign": {"agree": 3, "disagree": 0}, "on_each_pair's_order": {"agree": 3, "disagree": 0}, "mean_difference": 0.173, "mean_absolute_difference_as_percent_of_the_mean_size": 1.6, "mean_absolute_difference_in_changes_between_members_as_percent_of_their_mean_size": 9.3}, "r²SCAN-D4 against ωB97M-V": {"on_each_member's_sign": {"agree": 3, "disagree": 0}, "on_each_pair's_order": {"agree": 3, "disagree": 0}, "mean_difference": 0.343, "mean_absolute_difference_as_percent_of_the_mean_size": 3.3, "mean_absolute_difference_in_changes_between_members_as_percent_of_their_mean_size": 15.1}, "B2GP-PLYP-D3(BJ) against ωB97M-V": {"on_each_member's_sign": {"agree": 3, "disagree": 0}, "on_each_pair's_order": {"agree": 3, "disagree": 0}, "mean_difference": 0.0967, "mean_absolute_difference_as_percent_of_the_mean_size": 0.9, "mean_absolute_difference_in_changes_between_members_as_percent_of_their_mean_size": 8.1}, "CCSD(T) against ωB97M-V": {"on_each_member's_sign": {"agree": 3, "disagree": 0}, "on_each_pair's_order": {"agree": 3, "disagree": 0}, "mean_difference": 0.1, "mean_absolute_difference_as_percent_of_the_mean_size": 1.0, "mean_absolute_difference_in_changes_between_members_as_percent_of_their_mean_size": 2.3}}}, {"quantity": "the threshold at 0 K of dissociative attachment, with the electron on what remains, in eV", "methods_and_checks": ["A threshold is the least energy that an electron has to bring for the parts at rest, with no barrier or resonance calculated, and a negative one means that the step gives out energy. Single points in PySCF, in a triple-zeta basis with diffuse functions (quadruple zeta for CCSD(T)), on ωB97X-D3(BJ) structures, with a shared spin–orbit shift and, unless the value is vertical, zero-point energy. A member may never have been made. Each ion has the lowest form that any start reached. Other isomers weren't searched for, and may lie lower. Thresholds of attachment aren't checked against measurements."], "members": [{"member": "e⁻ + GaBr → Ga⁻ + Br", "note": "One determinant may give only part of the spin–orbit lowering of the free Ga⁻, so thresholds that produce it may be too high.", "ωB97M-V": 3.9, "PBE0-D3(BJ)": 3.84, "r²SCAN-D4": 3.83, "B2GP-PLYP-D3(BJ)": 4.01, "CCSD(T)": 3.86}, {"member": "e⁻ + GaHBr → GaH⁻ + Br", "ωB97M-V": 2.18, "PBE0-D3(BJ)": 2.28, "r²SCAN-D4": 2.36, "B2GP-PLYP-D3(BJ)": 2.33, "CCSD(T)": 2.16}, {"member": "e⁻ + GaH2Br → GaH2⁻ + Br", "ωB97M-V": 2.71, "PBE0-D3(BJ)": 2.83, "r²SCAN-D4": 2.88, "B2GP-PLYP-D3(BJ)": 2.9, "CCSD(T)": 2.77}], "agreement": {"margin": 0.05, "all methods": {"on_each_member's_sign": {"agree": 3, "disagree": 0}, "on_each_pair's_order": {"agree": 3, "disagree": 0}}, "PBE0-D3(BJ) against ωB97M-V": {"on_each_member's_sign": {"agree": 3, "disagree": 0}, "on_each_pair's_order": {"agree": 3, "disagree": 0}, "mean_difference": 0.0533, "mean_absolute_difference_as_percent_of_the_mean_size": 3.2, "mean_absolute_difference_in_changes_between_members_as_percent_of_their_mean_size": 10.5}, "r²SCAN-D4 against ωB97M-V": {"on_each_member's_sign": {"agree": 3, "disagree": 0}, "on_each_pair's_order": {"agree": 3, "disagree": 0}, "mean_difference": 0.0933, "mean_absolute_difference_as_percent_of_the_mean_size": 4.8, "mean_absolute_difference_in_changes_between_members_as_percent_of_their_mean_size": 14.5}, "B2GP-PLYP-D3(BJ) against ωB97M-V": {"on_each_member's_sign": {"agree": 3, "disagree": 0}, "on_each_pair's_order": {"agree": 3, "disagree": 0}, "mean_difference": 0.15, "mean_absolute_difference_as_percent_of_the_mean_size": 5.1, "mean_absolute_difference_in_changes_between_members_as_percent_of_their_mean_size": 4.7}, "CCSD(T) against ωB97M-V": {"on_each_member's_sign": {"agree": 3, "disagree": 0}, "on_each_pair's_order": {"agree": 3, "disagree": 0}, "mean_difference": 0.0, "mean_absolute_difference_as_percent_of_the_mean_size": 1.4, "mean_absolute_difference_in_changes_between_members_as_percent_of_their_mean_size": 5.8}}}]}